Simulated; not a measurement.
{"formula": "CsAg5Te3", "space_group": "P4_2/mnm", "property": "core-level shift in X-ray photoemission", "of": {"line": "Te 3d", "reference": "NiTe₂, in space group 164"}, "method": {"name": "r²SCAN without spin–orbit coupling, with a core electron taken out of one atom in a supercell of 108 atoms, and the valence electrons relaxed (ΔSCF). Our own script subtracts the reference crystal's result", "program": "VASP 6.6.1, with our DFT code and pydefect 0.10.1 for a charged supercell's images", "known_error": "In our tests on 31 lines of mostly covalent crystals with a gap and no oxygen or halogen, it missed the measured shifts by 0.3 eV on average, usually too high, and by about 0.9 in diamond, AlN and ZnS, while in ionic oxides most shifts were about 1 eV too high."}, "notes": ["The hole leaves the supercell charged. The screening part includes a correction of +0.14 eV for its periodic images, with the electrons' permittivity of 9.9 to 10.2 that our DFT code gives in r²SCAN.", "Counted from the valence band's top, as the known error's measurements of such crystals are too, a shift tells as much of that top as of the atom's charge. Counted from the Fermi level, as most spectra are, the line would lie higher by up to that top's real distance from the conduction band. The top is r²SCAN's, whose error differs between kinds of state, so a small shift between two crystals with unlike tops may be the functional's.", "If the valence band's top is mainly of the p states of Te, spin–orbit coupling would raise it, and the shift with it, by tenths of an eV.", "The sites of Te are numbered as the structure lists them, and a value without a site is the mean over its atoms.", "A positive shift is a higher binding energy than the reference's. The initial-state part is from the level's depth in the ground state, and the screening part is positive where the hole is screened less well than in the reference. Satellites, vibrations and surfaces are left out.", "The level's depth is from the crystal's own cell, and the screening part from two runs of the supercell with the same settings, with the hole and without. There the hole's atom is a species of its own, and the others may have softer PAW files.", "The reference was calculated at its measured structure.", "The remaining notes are on the crystal's structure and ground state.", "The ground state's band edges weren't searched for again with spin–orbit coupling, so its gap with that may be too wide. The ground state's two gaps alone don't show whether spin–orbit coupling has inverted the bands.", "r²SCAN+rVV10 puts Cu's and Ag's filled d levels too high, so such a compound's gap is typically 0.6 to 1.1 eV too narrow, and can close."], "structure": {"cell": {"a": 14.619, "c": 4.547}, "sites": [["Cs", "4f", 0.1114, 0.1114, 0], ["Ag", "4g", 0.1802, 0.8198, 0], ["Ag", "8i", 0.0143, 0.3977, 0], ["Ag", "8i", 0.211, 0.415, 0], ["Te", "4f", 0.3998, 0.3998, 0], ["Te", "8i", 0.1765, 0.6146, 0]], "relaxed_in": "r²SCAN+rVV10", "starting_structure": "a measured one from the Crystallography Open Database"}, "values": {"binding_energy_from_the_valence_band_top_eV": 572.59, "binding_energy_shift_eV": -0.03, "initial_state_part_eV": -0.72, "screening_part_eV": 0.69, "binding_energy_from_the_valence_band_top_by_site_eV": {"Te1": 572.22, "Te2": 572.78}, "binding_energy_shift_by_site_eV": {"Te1": -0.4, "Te2": 0.16}, "initial_state_part_by_site_eV": {"Te1": -1.22, "Te2": -0.46}, "screening_part_by_site_eV": {"Te1": 0.83, "Te2": 0.62}, "counted_from": "the valence band's top", "reference_counted_from": "the Fermi level"}, "ground_state": {"method": "r²SCAN+rVV10", "program": "our DFT code", "energy_above_hull_meV_per_atom": 0, "magnetic_order": "none"}, "notes_on_the_results": {"notes": ["In r²SCAN, whose gaps are usually too narrow, the hole at Te2 pulls an empty level down to the valence band, and 0.1 electrons fall into it. That makes the energy less sure than usual. If a real hole does so too, its line has satellites, and this is the energy of its best screened part."]}, "run_times": {"this_property": ["Our DFT code, r²SCAN DFPT permittivity and Born charges with their ground state (36 atoms, 32 k-points, 108-point k-mesh for the density and further k-points of its own for the field's response): 3.7 min on 32 vCPUs (Intel Xeon).", "pydefect, image-charge correction: 1 s on 4 vCPUs (AMD EPYC).", "Its runs, timed or not, include those on its reference."]}}